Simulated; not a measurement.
{"formula": "CsLi2ScI6", "space_group": "R-3", "property": "orbital make-up of the electronic states", "method": {"name": "r²SCAN+rVV10, with Löwdin's projections of the states", "program": "our DFT code", "known_error": "In our tests on 61 crystals, our DFT code and VASP agreed within 0.05 eV on a centre and 1 point on a share nine times in ten, but another choice of orbitals often changes a share by 10 to 60% of itself, and typically moves a centre by 0.1 eV, or by 0.3 for an early metal's d and 0.7 for a metal's p."}, "notes": ["Our DFT code projects the states on free atoms' orbitals, made orthogonal by Löwdin's method, and our own script averages over energy, so counts and shares are approximate.", "A shell's centre is the mean energy of the middle 80% of its filled states, over all its element's atoms, and its marks are the means around their 10% and 90% points. Its count includes its share of the bonds, so a formally empty shell has one too.", "Energies are from the valence-band top, and states are counted down to −17 eV. A shell may have gaps between its marks, so its centre is a mean and needn't be a level. Weight in a distant band can pull a mark far out, and the centre too.", "The shares of the highest filled and the lowest empty state are means over any states that are degenerate with them. Those within 0.3 eV can differ, since a flatter band nearby can outweigh that state.", "The rest of the states lies in shells that aren't named, such as most elements' outer s, or in no orbital, as between the atoms. Most metals' empty p shells aren't projected on, so their neighbours' counts and shares take in part of that weight.", "The empty d shell of Cs isn't projected on, so the other atoms' shares take in part of that weight.", "The d shell of Sc is wide enough to take in part of the neighbours' states, so its weight in the filled states can be too high.", "These states are calculated without spin–orbit coupling, which would split Cs 5p and I 5p.", "The remaining notes are on the crystal's structure and ground state.", "The gap of a halide in r²SCAN+rVV10 is typically 25 to 35% too narrow, by our tests.", "With spin–orbit coupling a gap in r²SCAN+rVV10 is usually too narrow, so it needn't be nearer the real one than the gap without."], "values": {"filled_shells": {"Cs 5p": {"electrons_per_atom": 6.0, "centre_eV": -7.61, "lower_mark_eV": -7.6, "upper_mark_eV": -7.6}, "Sc 3d": {"electrons_per_atom": 1.6, "centre_eV": null, "lower_mark_eV": null, "upper_mark_eV": -1.0}, "I 5p": {"electrons_per_atom": 5.5, "centre_eV": -1.38, "lower_mark_eV": -2.6, "upper_mark_eV": -0.4}}, "shares_within_0.3_eV_of_the_valence_band_top_percent": {"I 5p": 98, "Sc 3d": 1, "the rest": 1}, "shares_within_0.3_eV_of_the_conduction_band_bottom_percent": {"Sc 3d": 88, "I 5p": 8, "the rest": 4}, "shares_of_the_highest_filled_state_percent": {"I 5p": 99, "the rest": 1}, "shares_of_the_lowest_empty_state_percent": {"Sc 3d": 89, "I 5p": 5, "the rest": 6}}, "structure": {"cell": {"a": 7.321, "c": 27.101}, "sites": [["Cs", "3a", 0, 0, 0], ["Li", "6c", 0, 0, 0.1669], ["Sc", "3b", 0, 0, 0.5], ["I", "18f", 0.0067, 0.3264, 0.4387]], "relaxed_in": "r²SCAN+rVV10", "starting_structure": "a calculated one from the Alexandria database"}, "ground_state": {"method": "r²SCAN+rVV10", "program": "our DFT code", "energy_above_hull_meV_per_atom": 41, "magnetic_order": "none"}, "notes_on_the_results": {"notes": ["Part of Sc 3d lies far down, among the s bands, which pull its lower mark down to −6.6 eV, and can pull its centre too, which comes out at −1.82 eV, so neither is given as a value.", "The highest energy at which Cs 5p holds most of the states is −7.58 eV, and the next band begins 4.50 eV above that."]}, "run_times": {"this_property": ["Our DFT code, r²SCAN+rVV10 single point with density of states (10 atoms, 4×4×4 k-mesh, 9×9×9 k-mesh for the density of states): 17 s on 16 vCPUs (AMD EPYC)."]}}